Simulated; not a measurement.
{"material": "Pt₃Si on 4H-SiC(000-1)", "family": "contacts to silicon carbide", "design": {"semiconductor": "4H-SiC", "face": "(000-1)", "contact": "Pt3Si"}, "name": "Pt₃Si on 4H-SiC(000-1)", "semiconductor": "4H-SiC", "semiconductor_face": "(000-1)", "contact": "Pt3Si", "contact_structure": "cementite type", "contact_space_group": "Pnma", "spin": "none, so any magnetic order is left out", "terminating_element": null, "segregated_element": null, "method": "Periodic cells of alternating semiconductor and contact, each with two interfaces and its own orientation of the contact, which takes the strain. The learned potential PET-MAD chose each cell's endings and arrangement. Our DFT code then relaxed all but the semiconductor's middle in r²SCAN (PAW, 480 eV). A barrier joins r²SCAN's Fermi level to the bulk's HSE06 band edges through the electrostatic potential in that middle, with spin–orbit coupling in the valence edge. It is the named face's, and the interface energy is the mean of that face's and the opposite one's. The interface energy is against the bulk semiconductor and the strained contact, whose strain energy is the learned potential's, at the chemical potentials given, which are in the middle of any range that is left free, and against the pure element for any added atoms. That with no reservoir has each cell at the potentials that favour it least, of those that the two crystals allow. A relaxation has settled once its forces are under 0.12 eV/Å and the next step promises under 0.03 eV, or once they are under 0.35 eV/Å and two steps have gained under 0.03 eV.", "check_against_measurements": {"summary": "This method failed its comparison with measurements on such contacts. Against 8 published barriers of cleanly laid or reacted contacts on bare 6H-SiC, it was 0.39 eV off (root mean square), and 0.18 eV too high on average. Seven more, on oxygen-covered 3C-SiC, were 0.71 eV too low. Over all 15, the difference between two contacts was 0.51 eV off, which is worse than the 0.41 eV of predicting none, and had the right sign in only 12 of 23 pairs that differ by 0.2 eV or more. Most compounds, and interface energies, are unchecked. The calculated gaps are 0.11 to 0.14 eV under the measured ones in Hara's thesis (Kyoto University). So these values are this method's, and aren't known to be a real contact's.", "properties": {}}, "notes": ["on this polar face the barrier is rough, as the potential's slope in the semiconductor's middle is followed in a straight line to the face", "every interface is clean and at 0 K; the search lets the outer 3 to 4 Å of each crystal mix, which for a reactive metal can take up most or all of the contact, as that may be only 11 Å thick", "the search is short and can miss the lowest arrangement, and the barriers have no image lowering or band bending", "the k-mesh is shifted to leave out the zone's centre, so states at a band's very edge aren't sampled; a negative barrier means that the Fermi level lies in the band, and its size is rough", "VASP supplied the band edges' small steps from the k-mesh to the true extrema, and the spin–orbit shift", "the search could add or remove outer atoms, so the element that meets the contact needn't be the one that usually ends this face"], "electron_barrier_eV": 1.3, "hole_barrier_eV": 1.84, "hse06_band_gap_eV": 3.14, "interface_energy_J_per_m2": 0.32, "interface_energy_with_no_reservoir_J_per_m2": 0.65, "values_are": "means over the cells", "cells_without_a_result": 0, "barrier_standard_error_eV": 0.27, "barrier_standard_error_is": "from these cells' scatter", "chemical_potentials_against_the_elements_eV": {"Si": -0.36, "C": -0.36, "Pt": -0.59}, "cells": [{"contact_face": "(110)", "contact_strains_percent": [-2.4, -3.9], "area_angstrom2": 49.2, "formula": "C48Pt33Si65", "electron_barrier_eV": 1.03, "hole_barrier_eV": 2.1, "interface_energy_J_per_m2": 0.35, "rough_electron_barrier_at_the_opposite_face_eV": 1.81, "k_mesh": [6, 4, 1], "largest_force_eV_per_angstrom": 0.051, "relaxation_settled": true, "thickest_mixed_layer_angstrom": 0.0, "contact_atoms": 44, "contact_atoms_over_3.6_angstrom_from_the_semiconductors": 28, "structure_from_the_learned_potential": {"lattice_angstrom": [[4.614, 2.664, 0.0], [-4.614, 7.991, 0.0], [-1.792, -1.912, 35.633]], "species": ["Pt", "Pt", "Pt", "Pt", "Pt", "Si", "Si", "Si", "Pt", "Pt", "Pt", "Pt", "Pt", "Pt", "Si", "Si", "Si", "Si", "Si", "Si", "C", "C", "C", "C", "C", "C", "Si", "Si", "Si", "Si", "Si", "Si", "C", "C", "C", "C", "C", "C", "Si", "Si", "Si", "Si", "Si", "Si", "C", "C", "C", "C", "C", "C", "Si", "Si", "Si", "Si", "Si", "Si", "C", "C", "C", "C", "C", "C", "Si", "Si", "Si", "Si", "Si", "Si", "C", "C", "C", "C", "C", "C", "Si", "Si", "Si", "Si", "Si", "Si", "C", "C", "C", "C", "C", "C", "Si", "Si", "Si", "Si", "Si", "Si", "C", "C", "C", "C", "C", "C", "Si", "Si", "Si", "Si", "Si", "Si", "C", "C", "C", "C", "C", "C", "Si", "Si", "Si", "Si", "Si", "Si", "Pt", "Pt", "Pt", "Pt", "Pt", "Si", "Pt", "Pt", "Si", "Pt", "Si", "Pt", "Pt", "Si", "Pt", "Pt", "Pt", "Pt", "Si", "Pt", "Pt", "Si", "Pt", "Pt", "Pt", "Pt", "Si", "Pt", "Pt", "Si"], "cartesian_positions_angstrom": [[-0.136, 7.154, -15.24], [-1.037, 9.816, -15.306], [-2.938, 6.662, -15.256], [-1.071, 4.604, -15.195], [-0.804, 1.894, -15.096], [1.457, 0.983, -14.849], [-1.518, 6.137, -13.283], [3.054, 3.603, -13.079], [-1.532, 8.436, -12.778], [1.09, 2.451, -12.772], [-4.226, 7.715, -12.736], [1.093, 7.748, -12.707], [0.458, 5.091, -12.689], [-1.536, 3.221, -12.663], [-1.537, 8.022, -10.442], [1.508, 7.967, -10.414], [-4.58, 7.975, -10.415], [1.508, 2.646, -10.412], [0.048, 5.314, -10.39], [-1.547, 2.721, -10.388], [-1.534, 6.213, -9.839], [3.074, 3.559, -9.836], [-0.004, 8.88, -9.741], [-3.072, 8.88, -9.745], [0.007, 3.552, -9.723], [1.537, 6.223, -9.7], [-1.536, 6.219, -7.909], [3.075, 3.555, -7.906], [-0.002, 8.881, -7.868], [-3.074, 8.881, -7.868], [0.004, 3.554, -7.852], [1.537, 6.221, -7.842], [-3.07, 7.102, -7.255], [-1.539, 9.777, -7.252], [-0.006, 1.772, -7.251], [-0.01, 7.105, -7.244], [-1.535, 4.452, -7.244], [1.546, 4.438, -7.242], [-1.538, 9.774, -5.357], [-0.003, 1.774, -5.356], [-0.005, 7.105, -5.353], [-3.072, 7.103, -5.359], [1.544, 4.439, -5.352], [-1.536, 4.448, -5.353], [0.0, 8.882, -4.723], [1.539, 0.889, -4.724], [1.538, 6.218, -4.722], [-1.538, 6.218, -4.714], [3.077, 3.553, -4.715], [0.001, 3.552, -4.722], [0.0, 8.879, -2.832], [1.538, 0.888, -2.832], [1.538, 6.215, -2.832], [-1.538, 6.215, -2.832], [3.076, 3.552, -2.832], [0.0, 3.552, -2.832], [-3.076, 5.327, -2.209], [-1.538, 7.991, -2.209], [-1.538, 2.664, -2.209], [0.0, 5.327, -2.209], [0.0, 0.0, -2.209], [1.538, 2.664, -2.209], [-3.076, 5.327, -0.315], [-1.538, 7.991, -0.315], [-1.538, 2.664, -0.315], [0.0, 5.327, -0.315], [0.0, 0.0, -0.315], [1.538, 2.664, -0.315], [0.0, 8.879, 0.315], [1.538, 0.888, 0.315], [1.538, 6.215, 0.315], [-1.538, 6.215, 0.315], [3.076, 3.552, 0.315], [0.0, 3.552, 0.315], [0.0, 8.879, 2.203], [1.538, 0.888, 2.203], [1.538, 6.215, 2.203], [-1.538, 6.215, 2.203], [3.076, 3.552, 2.203], [0.0, 3.552, 2.203], [-1.538, 9.767, 2.826], [0.0, 1.776, 2.826], [0.0, 7.103, 2.826], [-3.076, 7.103, 2.826], [1.538, 4.44, 2.826], [-1.538, 4.44, 2.826], [-1.54, 9.77, 4.717], [0.002, 1.778, 4.722], [0.002, 7.103, 4.715], [-3.076, 7.111, 4.716], [1.535, 4.434, 4.717], [-1.535, 4.432, 4.716], [0.0, 8.886, 5.348], [1.537, 0.896, 5.374], [1.541, 6.206, 5.352], [-1.54, 6.209, 5.336], [3.076, 3.554, 5.349], [0.001, 3.547, 5.38], [-1.547, 6.2, 7.208], [-0.006, 8.887, 7.227], [3.08, 3.559, 7.225], [1.54, 6.195, 7.231], [1.537, 0.9, 7.273], [0.008, 3.544, 7.281], [-1.538, 7.977, 7.825], [1.524, 7.972, 7.828], [-0.006, 5.324, 7.862], [-0.006, 0.009, 7.886], [1.563, 2.682, 7.91], [-1.535, 2.658, 7.898], [-1.369, 7.687, 9.655], [1.299, 7.796, 9.672], [-0.128, 5.64, 9.714], [4.428, 2.804, 9.771], [1.87, 2.89, 9.786], [3.089, 5.126, 9.799], [-3.186, 6.987, 11.035], [0.301, 1.962, 11.199], [-1.622, 4.45, 11.114], [-1.45, 9.364, 11.2], [1.26, 4.712, 11.375], [0.458, 8.434, 12.93], [0.176, 0.171, 13.335], [-1.653, 7.533, 13.284], [-0.485, 5.447, 13.126], [1.88, 2.486, 13.406], [3.093, 4.5, 13.344], [1.729, 6.43, 13.602], [-3.324, 6.22, 15.103], [-2.876, 8.742, 15.182], [-0.187, 2.218, 15.376], [3.525, 2.219, 15.714], [-0.909, 4.838, 15.332], [1.714, 4.364, 15.568], [1.462, 6.669, 16.077], [-0.935, 7.49, 16.164], [-3.566, 8.18, 17.41], [3.325, 3.741, 17.541], [-1.595, 3.377, 17.867], [1.128, 2.883, 17.867], [1.171, 8.13, 17.961], [0.219, 5.515, 17.951], [-1.644, 6.904, 18.427], [-1.194, 9.387, 18.484], [-0.429, 1.511, 19.825], [-0.057, 3.914, 19.865]]}, "structure_relaxed_in_r2scan": {"lattice_angstrom": [[4.614, 2.664, 0.0], [-4.614, 7.991, 0.0], [-1.737, -2.046, 35.599]], "species": ["Pt", "Pt", "Pt", "Pt", "Pt", "Si", "Si", "Si", "Pt", "Pt", "Pt", "Pt", "Pt", "Pt", "Si", "Si", "Si", "Si", "Si", "Si", "C", "C", "C", "C", "C", "C", "Si", "Si", "Si", "Si", "Si", "Si", "C", "C", "C", "C", "C", "C", "Si", "Si", "Si", "Si", "Si", "Si", "C", "C", "C", "C", "C", "C", "Si", "Si", "Si", "Si", "Si", "Si", "C", "C", "C", "C", "C", "C", "Si", "Si", "Si", "Si", "Si", "Si", "C", "C", "C", "C", "C", "C", "Si", "Si", "Si", "Si", "Si", "Si", "C", "C", "C", "C", "C", "C", "Si", "Si", "Si", "Si", "Si", "Si", "C", "C", "C", "C", "C", "C", "Si", "Si", "Si", "Si", "Si", "Si", "C", "C", "C", "C", "C", "C", "Si", "Si", "Si", "Si", "Si", "Si", "Pt", "Pt", "Pt", "Pt", "Pt", "Si", "Pt", "Pt", "Si", "Pt", "Si", "Pt", "Pt", "Si", "Pt", "Pt", "Pt", "Pt", "Si", "Pt", "Pt", "Si", "Pt", "Pt", "Pt", "Pt", "Si", "Pt", "Pt", "Si"], "cartesian_positions_angstrom": [[-0.158, 7.166, -15.27], [-1.07, 9.838, -15.277], [-2.972, 6.62, -15.203], [-1.038, 4.618, -15.204], [-0.761, 1.931, -15.112], [1.447, 0.946, -14.856], [-1.474, 6.089, -13.258], [3.061, 3.634, -13.087], [-1.518, 8.391, -12.794], [1.116, 2.448, -12.788], [-4.244, 7.708, -12.752], [1.106, 7.734, -12.72], [0.509, 5.076, -12.645], [-1.498, 3.239, -12.65], [-1.536, 8.02, -10.446], [1.504, 7.964, -10.418], [-4.581, 7.971, -10.422], [1.504, 2.644, -10.421], [0.039, 5.308, -10.372], [-1.544, 2.718, -10.379], [-1.539, 6.211, -9.842], [3.073, 3.554, -9.841], [-0.004, 8.877, -9.739], [-3.072, 8.877, -9.754], [0.006, 3.548, -9.71], [1.534, 6.219, -9.698], [-1.539, 6.215, -7.907], [3.074, 3.55, -7.906], [-0.003, 8.878, -7.867], [-3.074, 8.878, -7.874], [0.003, 3.55, -7.844], [1.536, 6.217, -7.839], [-3.072, 7.1, -7.254], [-1.54, 9.773, -7.251], [-0.005, 1.767, -7.248], [-0.011, 7.102, -7.241], [-1.536, 4.448, -7.239], [1.546, 4.435, -7.236], [-1.539, 9.771, -5.357], [-0.003, 1.771, -5.354], [-0.007, 7.102, -5.352], [-3.073, 7.101, -5.358], [1.544, 4.436, -5.348], [-1.538, 4.445, -5.35], [-0.0, 8.88, -4.721], [1.538, 0.887, -4.721], [1.537, 6.216, -4.719], [-1.539, 6.216, -4.712], [3.077, 3.55, -4.713], [0.0, 3.55, -4.719], [0.0, 8.879, -2.832], [1.538, 0.888, -2.832], [1.538, 6.215, -2.832], [-1.538, 6.215, -2.832], [3.076, 3.552, -2.832], [0.0, 3.552, -2.832], [-3.076, 5.327, -2.209], [-1.538, 7.991, -2.209], [-1.538, 2.664, -2.209], [0.0, 5.327, -2.209], [0.0, 0.0, -2.209], [1.538, 2.664, -2.209], [-3.076, 5.327, -0.315], [-1.538, 7.991, -0.315], [-1.538, 2.664, -0.315], [0.0, 5.327, -0.315], [0.0, 0.0, -0.315], [1.538, 2.664, -0.315], [0.0, 8.879, 0.315], [1.538, 0.888, 0.315], [1.538, 6.215, 0.315], [-1.538, 6.215, 0.315], [3.076, 3.552, 0.315], [0.0, 3.552, 0.315], [0.0, 8.879, 2.203], [1.538, 0.888, 2.203], [1.538, 6.215, 2.203], [-1.538, 6.215, 2.203], [3.076, 3.552, 2.203], [0.0, 3.552, 2.203], [-1.538, 9.767, 2.826], [0.0, 1.776, 2.826], [0.0, 7.103, 2.826], [-3.076, 7.103, 2.826], [1.538, 4.44, 2.826], [-1.538, 4.44, 2.826], [-1.543, 9.772, 4.72], [0.001, 1.783, 4.723], [0.003, 7.107, 4.717], [-3.079, 7.115, 4.719], [1.534, 4.439, 4.718], [-1.533, 4.436, 4.717], [-0.003, 8.889, 5.352], [1.534, 0.899, 5.375], [1.544, 6.213, 5.351], [-1.541, 6.215, 5.33], [3.074, 3.559, 5.342], [0.001, 3.554, 5.379], [-1.545, 6.209, 7.197], [-0.009, 8.893, 7.235], [3.077, 3.567, 7.218], [1.548, 6.206, 7.234], [1.531, 0.907, 7.28], [0.003, 3.557, 7.287], [-1.545, 7.98, 7.829], [1.528, 7.986, 7.833], [-0.004, 5.344, 7.854], [-0.016, 0.014, 7.879], [1.558, 2.693, 7.905], [-1.533, 2.661, 7.904], [-1.435, 7.646, 9.657], [1.389, 7.842, 9.691], [-0.164, 5.664, 9.702], [4.352, 2.826, 9.754], [1.87, 2.917, 9.778], [3.115, 5.079, 9.812], [-3.269, 7.039, 11.059], [0.357, 1.925, 11.211], [-1.594, 4.404, 11.116], [-1.462, 9.324, 11.193], [1.224, 4.728, 11.365], [0.433, 8.432, 12.963], [0.169, 0.178, 13.361], [-1.661, 7.533, 13.29], [-0.453, 5.505, 13.123], [1.916, 2.509, 13.398], [3.1, 4.516, 13.144], [1.804, 6.456, 13.597], [-3.324, 6.221, 15.126], [-2.92, 8.757, 15.178], [-0.223, 2.23, 15.285], [3.483, 2.204, 15.713], [-0.883, 4.867, 15.318], [1.703, 4.364, 15.562], [1.459, 6.661, 16.036], [-0.926, 7.495, 16.15], [-3.622, 8.104, 17.391], [3.326, 3.71, 17.552], [-1.569, 3.352, 17.78], [1.145, 2.811, 17.804], [1.159, 8.065, 17.97], [0.242, 5.469, 17.944], [-1.648, 6.831, 18.384], [-1.214, 9.258, 18.447], [-0.348, 1.456, 19.829], [0.011, 3.841, 19.806]]}}, {"contact_face": "(011)", "contact_strains_percent": [-1.7, -5.8], "area_angstrom2": 49.2, "formula": "C54Pt34Si71", "electron_barrier_eV": 1.56, "hole_barrier_eV": 1.57, "interface_energy_J_per_m2": 0.28, "rough_electron_barrier_at_the_opposite_face_eV": 1.82, "k_mesh": [6, 4, 1], "largest_force_eV_per_angstrom": 0.098, "relaxation_settled": true, "thickest_mixed_layer_angstrom": 0.0, "contact_atoms": 46, "contact_atoms_over_3.6_angstrom_from_the_semiconductors": 30, "structure_from_the_learned_potential": {"lattice_angstrom": [[4.614, 2.664, 0.0], [-4.614, 7.991, 0.0], [-0.695, -2.584, 38.6]], "species": ["Pt", "Pt", "Pt", "Pt", "Si", "Si", "Si", "Si", "Pt", "Pt", "Pt", "Pt", "Pt", "Pt", "Si", "Si", "Si", "Si", "Si", "Si", "C", "C", "C", "C", "C", "C", "Si", "Si", "Si", "Si", "Si", "Si", "C", "C", "C", "C", "C", "C", "Si", "Si", "Si", "Si", "Si", "Si", "C", "C", "C", "C", "C", "C", "Si", "Si", "Si", "Si", "Si", "Si", "C", "C", "C", "C", "C", "C", "Si", "Si", "Si", "Si", "Si", "Si", "C", "C", "C", "C", "C", "C", "Si", "Si", "Si", "Si", "Si", "Si", "C", "C", "C", "C", "C", "C", "Si", "Si", "Si", "Si", "Si", "Si", "C", "C", "C", "C", "C", "C", "Si", "Si", "Si", "Si", "Si", "Si", "C", "C", "C", "C", "C", "C", "Si", "Si", "Si", "Si", "Si", "Si", "C", "C", "C", "C", "C", "C", "Si", "Si", "Si", "Si", "Si", "Pt", "Pt", "Pt", "Pt", "Pt", "Pt", "Pt", "Si", "Pt", "Pt", "Si", "Si", "Si", "Pt", "Pt", "Pt", "Si", "Si", "Pt", "Pt", "Pt", "Pt", "Pt", "Pt", "Pt", "Pt", "Si", "Si", "Pt", "Pt", "Pt", "Pt"], "cartesian_positions_angstrom": [[1.096, 8.199, -15.395], [-0.495, 2.053, -15.149], [-0.796, 4.842, -15.184], [-1.095, 9.976, -15.172], [-3.155, 8.787, -14.978], [1.33, 5.94, -14.842], [-0.072, 3.545, -13.223], [0.014, 8.874, -13.272], [-0.042, 0.496, -12.764], [-1.961, 7.731, -12.785], [1.928, 2.43, -12.762], [2.599, 5.04, -12.723], [-2.648, 5.076, -12.716], [-0.05, 5.82, -12.671], [0.006, 0.038, -10.442], [1.563, 2.65, -10.432], [-1.567, 7.97, -10.433], [-3.031, 5.304, -10.415], [3.034, 5.314, -10.392], [0.009, 5.38, -10.368], [0.004, 8.878, -9.852], [-0.002, 3.555, -9.831], [-3.074, 8.881, -9.753], [3.075, 3.547, -9.743], [-1.54, 6.225, -9.719], [1.546, 6.222, -9.701], [-0.001, 8.882, -7.918], [0.001, 3.553, -7.901], [-3.075, 8.88, -7.875], [3.076, 3.551, -7.868], [-1.539, 6.223, -7.852], [1.542, 6.22, -7.841], [-1.532, 9.763, -7.257], [0.0, 1.783, -7.256], [-3.087, 7.104, -7.252], [1.533, 4.435, -7.247], [-0.0, 7.117, -7.245], [-1.527, 4.442, -7.242], [-1.534, 9.766, -5.36], [-0.0, 1.782, -5.359], [-0.001, 7.113, -5.353], [-3.082, 7.106, -5.358], [1.536, 4.438, -5.354], [-1.532, 4.44, -5.351], [-0.0, 8.883, -4.715], [1.537, 0.892, -4.723], [1.537, 6.218, -4.722], [-1.54, 6.219, -4.722], [3.077, 3.552, -4.723], [0.002, 3.552, -4.715], [0.0, 8.879, -2.832], [1.538, 0.888, -2.832], [1.538, 6.215, -2.832], [-1.538, 6.215, -2.832], [3.076, 3.552, -2.832], [0.0, 3.552, -2.832], [-3.076, 5.327, -2.209], [-1.538, 7.991, -2.209], [-1.538, 2.664, -2.209], [0.0, 5.327, -2.209], [0.0, 0.0, -2.209], [1.538, 2.664, -2.209], [-3.076, 5.327, -0.315], [-1.538, 7.991, -0.315], [-1.538, 2.664, -0.315], [0.0, 5.327, -0.315], [0.0, 0.0, -0.315], [1.538, 2.664, -0.315], [0.0, 8.879, 0.315], [1.538, 0.888, 0.315], [1.538, 6.215, 0.315], [-1.538, 6.215, 0.315], [3.076, 3.552, 0.315], [0.0, 3.552, 0.315], [0.0, 8.879, 2.203], [1.538, 0.888, 2.203], [1.538, 6.215, 2.203], [-1.538, 6.215, 2.203], [3.076, 3.552, 2.203], [0.0, 3.552, 2.203], [-1.538, 9.767, 2.826], [0.0, 1.776, 2.826], [0.0, 7.103, 2.826], [-3.076, 7.103, 2.826], [1.538, 4.44, 2.826], [-1.538, 4.44, 2.826], [-1.536, 9.766, 4.719], [0.0, 1.777, 4.721], [-0.002, 7.102, 4.722], [-3.075, 7.103, 4.722], [1.537, 4.44, 4.72], [-1.538, 4.439, 4.725], [0.003, 8.876, 5.356], [1.539, 0.889, 5.347], [1.534, 6.216, 5.358], [-1.538, 6.212, 5.362], [3.073, 3.55, 5.346], [0.002, 3.554, 5.359], [3.07, 3.542, 7.229], [1.538, 0.888, 7.232], [0.002, 8.874, 7.244], [1.533, 6.216, 7.247], [0.006, 3.552, 7.249], [-1.536, 6.214, 7.253], [4.611, 2.663, 7.84], [3.072, 5.323, 7.84], [-1.539, 7.99, 7.862], [1.538, 2.656, 7.879], [-0.002, 5.329, 7.9], [-3.069, 5.324, 7.897], [3.074, 5.311, 9.71], [0.016, 0.016, 9.723], [-1.561, 8.013, 9.757], [1.54, 2.628, 9.796], [-3.062, 5.331, 9.803], [-0.003, 5.331, 9.81], [-3.089, 8.856, 10.398], [-0.013, 8.894, 10.348], [-0.011, 3.535, 10.364], [3.078, 3.543, 10.352], [1.563, 6.194, 10.417], [-1.526, 6.257, 10.44], [0.133, 9.124, 12.18], [-0.239, 3.261, 12.202], [3.273, 3.789, 12.202], [1.75, 6.049, 12.296], [-1.613, 6.653, 12.32], [-3.233, 8.408, 12.56], [0.337, 7.319, 13.561], [-1.461, 4.751, 13.635], [1.369, 4.098, 13.613], [3.344, 2.061, 13.781], [-1.912, 7.641, 14.987], [-0.592, 2.227, 14.655], [-4.112, 8.198, 15.181], [0.136, 5.8, 15.876], [-2.613, 5.222, 16.19], [0.662, 3.471, 16.162], [2.46, 5.548, 16.374], [-0.304, 8.239, 16.547], [2.959, 3.054, 16.48], [-0.726, 4.036, 18.0], [-3.674, 7.508, 17.432], [3.918, 3.457, 18.7], [-1.556, 6.242, 18.459], [1.913, 4.775, 18.648], [-1.157, 8.53, 18.706], [1.289, 7.458, 19.008], [1.231, 2.143, 18.42], [4.041, 2.402, 20.77], [-0.448, 5.267, 20.473], [-2.547, 7.049, 20.677], [-0.649, 2.5, 20.54], [1.776, 6.108, 20.926], [1.884, 1.387, 20.63], [1.654, 3.668, 21.507], [0.06, 7.881, 21.492], [0.907, 1.164, 22.791], [-2.109, 4.774, 22.788]]}, "structure_relaxed_in_r2scan": {"lattice_angstrom": [[4.614, 2.664, 0.0], [-4.614, 7.991, 0.0], [-0.697, -2.615, 38.65]], "species": ["Pt", "Pt", "Pt", "Pt", "Si", "Si", "Si", "Si", "Pt", "Pt", "Pt", "Pt", "Pt", "Pt", "Si", "Si", "Si", "Si", "Si", "Si", "C", "C", "C", "C", "C", "C", "Si", "Si", "Si", "Si", "Si", "Si", "C", "C", "C", "C", "C", "C", "Si", "Si", "Si", "Si", "Si", "Si", "C", "C", "C", "C", "C", "C", "Si", "Si", "Si", "Si", "Si", "Si", "C", "C", "C", "C", "C", "C", "Si", "Si", "Si", "Si", "Si", "Si", "C", "C", "C", "C", "C", "C", "Si", "Si", "Si", "Si", "Si", "Si", "C", "C", "C", "C", "C", "C", "Si", "Si", "Si", "Si", "Si", "Si", "C", "C", "C", "C", "C", "C", "Si", "Si", "Si", "Si", "Si", "Si", "C", "C", "C", "C", "C", "C", "Si", "Si", "Si", "Si", "Si", "Si", "C", "C", "C", "C", "C", "C", "Si", "Si", "Si", "Si", "Si", "Pt", "Pt", "Pt", "Pt", "Pt", "Pt", "Pt", "Si", "Pt", "Pt", "Si", "Si", "Si", "Pt", "Pt", "Pt", "Si", "Si", "Pt", "Pt", "Pt", "Pt", "Pt", "Pt", "Pt", "Pt", "Si", "Si", "Pt", "Pt", "Pt", "Pt"], "cartesian_positions_angstrom": [[1.081, 8.18, -15.428], [-0.447, 2.066, -15.121], [-0.765, 4.856, -15.207], [-1.076, 9.986, -15.149], [-3.136, 8.757, -14.972], [1.343, 5.938, -14.844], [-0.076, 3.566, -13.198], [0.021, 8.863, -13.247], [-0.056, 0.48, -12.751], [-1.959, 7.74, -12.78], [1.91, 2.439, -12.749], [2.602, 5.038, -12.732], [-2.641, 5.08, -12.712], [-0.055, 5.829, -12.661], [0.002, 0.037, -10.428], [1.56, 2.649, -10.425], [-1.568, 7.968, -10.432], [-3.038, 5.304, -10.405], [3.031, 5.309, -10.399], [0.002, 5.374, -10.366], [-0.001, 8.877, -9.852], [-0.008, 3.551, -9.838], [-3.073, 8.88, -9.752], [3.071, 3.546, -9.735], [-1.544, 6.222, -9.714], [1.542, 6.218, -9.708], [-0.002, 8.878, -7.912], [-0.003, 3.55, -7.901], [-3.076, 8.877, -7.872], [3.074, 3.548, -7.861], [-1.541, 6.219, -7.848], [1.54, 6.217, -7.843], [-1.534, 9.76, -7.253], [-0.0, 1.78, -7.253], [-3.088, 7.102, -7.249], [1.53, 4.433, -7.246], [-0.0, 7.113, -7.243], [-1.53, 4.438, -7.24], [-1.536, 9.763, -5.356], [0.0, 1.78, -5.356], [-0.0, 7.11, -5.351], [-3.082, 7.102, -5.354], [1.534, 4.435, -5.352], [-1.534, 4.438, -5.349], [-0.001, 8.88, -4.715], [1.537, 0.887, -4.723], [1.537, 6.214, -4.721], [-1.538, 6.216, -4.722], [3.076, 3.55, -4.724], [-0.0, 3.551, -4.715], [0.0, 8.879, -2.832], [1.538, 0.888, -2.832], [1.538, 6.215, -2.832], [-1.538, 6.215, -2.832], [3.076, 3.552, -2.832], [0.0, 3.552, -2.832], [-3.076, 5.327, -2.209], [-1.538, 7.991, -2.209], [-1.538, 2.664, -2.209], [0.0, 5.327, -2.209], [0.0, 0.0, -2.209], [1.538, 2.664, -2.209], [-3.076, 5.327, -0.315], [-1.538, 7.991, -0.315], [-1.538, 2.664, -0.315], [0.0, 5.327, -0.315], [0.0, 0.0, -0.315], [1.538, 2.664, -0.315], [0.0, 8.879, 0.315], [1.538, 0.888, 0.315], [1.538, 6.215, 0.315], [-1.538, 6.215, 0.315], [3.076, 3.552, 0.315], [0.0, 3.552, 0.315], [0.0, 8.879, 2.203], [1.538, 0.888, 2.203], [1.538, 6.215, 2.203], [-1.538, 6.215, 2.203], [3.076, 3.552, 2.203], [0.0, 3.552, 2.203], [-1.538, 9.767, 2.826], [0.0, 1.776, 2.826], [0.0, 7.103, 2.826], [-3.076, 7.103, 2.826], [1.538, 4.44, 2.826], [-1.538, 4.44, 2.826], [-1.536, 9.766, 4.716], [0.001, 1.777, 4.718], [-0.002, 7.102, 4.72], [-3.074, 7.102, 4.72], [1.538, 4.442, 4.717], [-1.539, 4.441, 4.722], [0.003, 8.876, 5.352], [1.541, 0.889, 5.346], [1.534, 6.219, 5.356], [-1.538, 6.214, 5.36], [3.074, 3.551, 5.341], [0.003, 3.556, 5.352], [3.071, 3.545, 7.221], [1.54, 0.89, 7.23], [0.003, 8.878, 7.241], [1.532, 6.222, 7.245], [0.007, 3.555, 7.24], [-1.534, 6.217, 7.252], [4.611, 2.666, 7.833], [3.074, 5.327, 7.827], [-1.535, 7.993, 7.859], [1.538, 2.659, 7.868], [0.0, 5.33, 7.893], [-3.069, 5.331, 7.897], [3.078, 5.317, 9.689], [0.011, 0.016, 9.714], [-1.554, 8.012, 9.754], [1.539, 2.637, 9.78], [-3.067, 5.344, 9.808], [0.001, 5.333, 9.804], [-3.091, 8.858, 10.37], [-0.017, 8.91, 10.365], [-0.01, 3.535, 10.36], [3.077, 3.552, 10.337], [1.567, 6.2, 10.4], [-1.52, 6.253, 10.442], [0.084, 9.176, 12.208], [-0.242, 3.26, 12.198], [3.217, 3.803, 12.183], [1.806, 6.046, 12.258], [-1.558, 6.649, 12.319], [-3.162, 8.417, 12.493], [0.397, 7.337, 13.519], [-1.462, 4.761, 13.659], [1.318, 4.136, 13.623], [3.314, 2.138, 13.831], [-1.904, 7.619, 14.883], [-0.611, 2.2, 14.656], [-4.082, 8.211, 15.182], [0.145, 5.836, 15.816], [-2.613, 5.24, 16.254], [0.652, 3.522, 16.101], [2.459, 5.562, 16.38], [-0.344, 8.206, 16.535], [2.911, 3.059, 16.52], [-0.671, 4.04, 17.986], [-3.758, 7.513, 17.416], [3.92, 3.434, 18.753], [-1.619, 6.21, 18.524], [1.947, 4.763, 18.634], [-1.185, 8.472, 18.709], [1.259, 7.418, 19.069], [1.229, 2.129, 18.479], [4.049, 2.395, 20.818], [-0.407, 5.247, 20.464], [-2.52, 7.027, 20.777], [-0.676, 2.492, 20.571], [1.766, 6.076, 20.984], [1.912, 1.356, 20.633], [1.671, 3.622, 21.566], [0.038, 7.877, 21.52], [0.951, 1.146, 22.8], [-2.115, 4.748, 22.816]]}}], "notes_on_the_results": {"notes": ["the search could add or remove atoms at the chemical potentials given, as if from a reservoir, and the interface energy includes what that gained; had the two crystals been their only source, with pure elements left over, the same cells would give 0.65 J/m², or less if those elements reacted in turn"]}, "run_times": ["structure search with the learned potential PET-MAD, 2 runs (146 to 159 atoms): 722 to 755 s each on 16 vCPUs (AMD EPYC).", "r²SCAN relaxation in our DFT code, 2 runs (146 to 159 atoms): 150 to 186 s each on 16 vCPUs (AMD EPYC).", "r²SCAN single point in our DFT code (146 atoms): 458 s on 16 vCPUs (AMD EPYC).", "r²SCAN single point in our DFT code (159 atoms): 176 s on 16 vCPUs (AMD EPYC)."]}